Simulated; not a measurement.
{"formula": "Zr2TiRh2In3", "space_group": "Amm2", "property": "electric field gradients and quadrupole couplings", "method": {"name": "r²SCAN", "program": "dft", "known_error": "In our tests on 74 crystals, 83 quadrupole couplings of various elements lay typically 10% from the measured ones, and within 25% four times in five, though small ones can be far off."}, "notes": ["The gradients are for atoms at rest. Vzz is the tensor's principal value of largest size. A coupling is the size of eQVzz/h, for the isotope's tabulated quadrupole moment Q (Stone, IAEA, INDC(NDS)-0833, 2021). A site's number counts its element's sites in the structure's order.", "Spin–orbit coupling is left out, which can move the gradients at and beside In. In our tests it moved some heavy elements' by next to nothing, and Bi's in Bi₂Se₃ by over half."], "caution": "Some of these results are doubtful; see the notes after them.", "structure": {"cell": {"a": 3.256, "b": 12.837, "c": 7.376}, "sites": [["Zr", "4d", 0, 0.2116, 0], ["Ti", "2a", 0, 0, 0.3662], ["Rh", "4e", 0.5, 0.1615, 0.2928], ["In", "2b", 0.5, 0, 0.0281], ["In", "4e", 0.5, 0.1144, 0.6712]], "relaxed_in": "r²SCAN", "starting_structure": "a calculated one from the Open Quantum Materials Database"}, "values": {"sites": {"Zr": {"Vzz_1e21_V_per_m2": 7.83, "asymmetry": 0.2, "isotope": "91Zr", "quadrupole_coupling_size_MHz": 33.3, "highest_NQR_line_MHz": 9.92}, "Ti": {"Vzz_1e21_V_per_m2": 3.42, "asymmetry": 0.37, "isotope": "49Ti", "quadrupole_coupling_size_MHz": 20.4, "highest_NQR_line_MHz": 4.32}, "Rh": {"Vzz_1e21_V_per_m2": 9.83, "asymmetry": 0.15}, "In1": {"Vzz_1e21_V_per_m2": -11.7, "asymmetry": 0.49, "Vzz_axis": "along b", "isotope": "115In", "quadrupole_coupling_size_MHz": 219, "highest_NQR_line_MHz": 35.8}, "In2": {"Vzz_1e21_V_per_m2": -8.97, "asymmetry": 0.63, "Vzz_axis": "at 35° to its shortest bond (to Rh)", "isotope": "115In", "quadrupole_coupling_size_MHz": 167, "highest_NQR_line_MHz": 27.0}}}, "ground_state": {"method": "r²SCAN", "program": "dft", "energy_above_hull_meV_per_atom": 20, "magnetic_order": "none"}, "notes_on_the_results": {"notes": ["By Löwdin's projections, In1's p orbital along the axis of Vzz holds 0.93 electrons, and the two across it 0.75 each on average; In2's p orbital along the axis of Vzz holds 0.92 electrons, and the two across it 0.74 each on average. These counts move charge from anions to cations, so they compare only between sites with like neighbours, and to about 0.03 electron. In our tests an imbalance of under 0.2 electron followed the gradient poorly.", "At Zr, Ti and Rh, a coarser mesh of k-points may change the gradient by up to a quarter, or by 0.04 × 10²¹ V/m² where it is small."]}, "run_times": {"this_property": ["r²SCAN single point with electric field gradients, 2 runs (8 atoms): 19 s (1,200 k-points) and 33 s (2,688 k-points) on 16 vCPUs (AMD EPYC).", "r²SCAN single point (8 atoms, 600 k-points): 34 s on 4 vCPUs (AMD EPYC).", "Together these used 16 vCPU-minutes."]}}